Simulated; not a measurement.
{"formula": "Cu2ZnGeSe2S2", "space_group": "Pmn2_1", "property": "point defect", "of": {"defect": "F on Se's site"}, "method": {"name": "r²SCAN supercell at one k-point, searched from several starting structures in PBEsol, corrected for its size, and set against HSE06's band edges", "program": "VASP 6.6.1, with our DFT code for the band edges and the permittivity, and pydefect 0.10.1 for the correction"}, "notes": ["Charges from +1 to −1 were calculated, in a supercell of 64 atoms whose images lie 12.0 Å apart. There, at one mean-value k-point, away from Γ, VASP relaxed twelve defect structures with PBEsol, and then, with r²SCAN, the best at each charge that the defect held. A relaxation stops, often at its first step in the second functional, once it is predicted to gain under 4 meV more in the first or 8 meV in the second, and that gain is counted. One that runs out of steps may have up to 50 meV left. The size correction (after Kumagai and Oba) uses a static permittivity of 10.4 to 11.2 by axis.", "F₂ is taken as no richer than at 1000 K and 1 bar, and all else is at 0 K.", "Only the nearest neighbours are listed, so longer bonds may be left out.", "The remaining notes are on the crystal's structure and ground state.", "r²SCAN puts Cu's and Ag's filled d levels too high, so such a compound's gap is typically 0.6 to 1.1 eV too narrow, and can close."], "caution": "Some of these results are doubtful; see the notes after them.", "structure": {"cell": {"a": 7.672, "b": 6.646, "c": 6.309}, "sites": [["Cu", "4b", 0.249, 0.1895, 0], ["Zn", "2a", 0, 0.3541, 0.485], ["Ge", "2a", 0, 0.6616, 0.9889], ["Se", "4b", 0.2479, 0.8385, 0.1195], ["S", "2a", 0, 0.3431, 0.1126], ["S", "2a", 0, 0.6768, 0.6288]], "relaxed_in": "r²SCAN", "starting_structure": "a calculated one from the Materials Project"}, "values": {"host_band_gap_eV": 1.45, "stable_charges": [1, -1], "transition_levels": [{"charges": "+1/-1", "above_valence_band_eV": 0.8, "below_conduction_band_eV": 0.65}], "formation_energy_with_fermi_level_at_valence_band_top_eV": {"+1": 0.76, "0": 1.79, "-1": 2.36}, "formation_energy_with_fermi_level_in_mid_gap_eV": 1.49, "growth_for_these_energies": {"favours_the_defect": "most", "chemical_potentials_from_elements_at_0_K_eV": {"F": -3.33, "Se": -0.48}, "in_equilibrium_with": ["the phases into which the crystal would decompose, in its place", "elemental Ge", "solid GeSe₂ from the Materials Project", "solid ZnS from the Materials Project", "solid Cu₅Ge₂Se₇ (structure by analogy)", "solid Cu₂ZnGeS₄ from our own calculations", "solid ZnGeF₆ (structure by analogy)"]}}, "ground_state": {"method": "r²SCAN", "program": "our DFT code", "energy_above_hull_meV_per_atom": 7, "magnetic_order": "none"}, "notes_on_the_results": {"notes": ["Aligned by the mean electrostatic potential, HSE06's valence-band top lies 0.63 eV below r²SCAN's, and its conduction-band bottom 0.18 eV above r²SCAN's, whose gap is 0.64 eV with the supercell's settings. Unless it is said below, a deep level stays put while those edges move, so its depth changes by that edge's shift.", "The level (+1/−1) takes more than one electron at once (negative U), and there the charge 0 lies 0.23 eV higher.", "At a charge of +1, it has 1 Ge at 1.79 Å, where Se had 1 Ge at 2.38 Å, 2 Cu at 2.41 to 2.45 Å and 1 Zn at 2.47 Å (of which 2 Cu are now 3.22 to 3.41 Å away and 1 Zn is now 3.14 Å away), and lies 0.7 Å off the site. At a charge of −1, it has 1 Zn at 1.94 Å and 1 Cu at 2.14 Å, where Se had 1 Ge at 2.38 Å, 2 Cu at 2.41 to 2.45 Å and 1 Zn at 2.47 Å (of which 1 Cu is now 3.29 Å away and 1 Ge is now 2.72 Å away), and lies 0.9 Å off the site.", "These energies put the crystal 7 meV per atom above its competing phases of other formulas, which is within the functional's error, so it is taken as level with them, which narrows the chemical potentials' range or fixes them.", "The following capture's numbers are only for information, and aren't settled, since its level may in truth be shallow. At a charge of 0 the defect can capture an electron from the conduction-band bottom, which frees 0.88 eV. The atoms then move, by 6.9 amu^½ Å in mass-weighted distance, and give 0.75 eV to phonons, so the emission peaks at 0.13 eV. Of that relaxation, 0.02 eV is the correction for the cell's size, mostly for the ions' polarisation beyond it. The motion and its forces are only those within the cell. By the forces that set off that motion, the phonons' mean energy is 21 meV, and so the Huang–Rhys factor is 36. That makes the band 0.29 eV wide at half its height in the cold, and 0.48 eV at 300 K. The two states' parabolas cross 0.01 eV up, which is the classical barrier to capture without light. Any error in HSE06's gap passes into these energies. This capture is at the level (0/−1), 0.57 eV above the valence-band top and 0.88 eV below the conduction-band bottom. That isn't among the levels above, since the state at a charge of 0 misses being stable by 0.23 eV where it comes nearest. In that state, with one unpaired electron and 46% of the atoms' spin on one Ge and one Se, it has 1 Zn at 1.99 Å and 1 Ge at 2.05 Å, where Se had 1 Ge at 2.38 Å, 2 Cu at 2.41 to 2.45 Å and 1 Zn at 2.47 Å (of which 2 Cu are now 3.37 to 3.41 Å away), and lies 0.8 Å off the site.", "Not every starting structure settled in the search for a distortion that traps an electron at a charge of +1, so a lower state at a charge of 0 may have been missed.", "The remaining notes are on the crystal's structure and ground state.", "Learned potentials relaxed some other structures of this formula and put them higher, and DFT didn't calculate them, so one may still be lower."], "on_the_method": {"known_error": "Twenty donors' levels were 0.15 eV from measured ones on average, but the seven deeper than 0.1 eV were 0.4 off and the worst 1.4; formation energies were 0.5 eV off for Schottky and Frenkel pairs, nearly all in halides, and a like calculation of neutral oxygen vacancies was 0.8 eV off."}}, "run_times": {"this_property": ["Our DFT code, r²SCAN single point (16 atoms, 36 k-points): 24 s on 4 vCPUs (Intel Xeon Platinum 8488C).", "Our DFT code, HSE06 single point (16 atoms, 54 k-points): 2.1 min on 16 vCPUs (Intel Xeon).", "Our DFT code, r²SCAN single point with band energies (16 atoms, 64 k-points, bands at 4 k-points): 47 s on 4 vCPUs (Intel Xeon Platinum 8259CL).", "Our DFT code, r²SCAN DFPT Γ-point phonons, permittivity and Born charges with their ground state (16 atoms, 120 k-points, further k-points of its own for the field's response): 3.0 min on 16 vCPUs (AMD EPYC).", "pydefect, finite-size charge corrections, 12 runs: 2 to 3 s each on 4 vCPUs (AMD EPYC), summing to 31 s.", "Its runs, timed or not, include those on the perfect crystal, and any on an element, but not those behind its hull of competing phases."]}}